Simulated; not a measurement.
{"formula": "Zn2GaTaN4", "space_group": "Pmn2_1", "property": "electric field gradients and quadrupole couplings", "method": {"name": "r²SCAN", "program": "dft", "known_error": "In our tests on 74 crystals, 83 quadrupole couplings of various elements lay typically 10% from the measured ones, and within 25% four times in five, though small ones can be far off."}, "notes": ["The gradients are for atoms at rest. Vzz is the tensor's principal value of largest size. A coupling is the size of eQVzz/h, for the isotope's tabulated quadrupole moment Q (Stone, IAEA, INDC(NDS)-0833, 2021). A site's number counts its element's sites in the structure's order.", "Spin–orbit coupling is left out, which can move the gradients at and beside Ta. In our tests it moved some heavy elements' by next to nothing, and Bi's in Bi₂Se₃ by over half.", "The remaining notes are on the crystal's structure and ground state.", "The gap in r²SCAN is typically 20 to 30% too narrow, by our tests."], "caution": "Some of these results are doubtful; see the notes after them.", "structure": {"cell": {"a": 6.546, "b": 5.661, "c": 5.277}, "sites": [["Zn", "4b", 0.2498, 0.1685, 0], ["Ga", "2a", 0, 0.6732, -0.0002], ["Ta", "2a", 0, 0.3335, 0.5006], ["N", "2a", 0, 0.3498, 0.134], ["N", "2a", 0, 0.6536, 0.6306], ["N", "4b", 0.2503, 0.1735, 0.6117]], "relaxed_in": "r²SCAN", "starting_structure": "a calculated one from the Alexandria database"}, "values": {"sites": {"Zn": {"Vzz_1e21_V_per_m2": -1.65, "asymmetry": 0.85, "isotope": "67Zn", "quadrupole_coupling_size_MHz": 4.88, "highest_NQR_line_MHz": 1.32}, "Ga": {"Vzz_1e21_V_per_m2": -2.22, "asymmetry": 0.55, "Vzz_axis": "along a", "isotope": "69Ga", "quadrupole_coupling_size_MHz": 9.2, "highest_NQR_line_MHz": 4.82}, "Ta": {"Vzz_1e21_V_per_m2": -11.7, "asymmetry": 0.77, "isotope": "181Ta", "quadrupole_coupling_size_MHz": 900, "highest_NQR_line_MHz": 181}, "N1": {"Vzz_1e21_V_per_m2": -2.13, "asymmetry": 0.81, "isotope": "14N", "quadrupole_coupling_size_MHz": 1.05, "highest_NQR_line_MHz": 1.0}, "N2": {"Vzz_1e21_V_per_m2": -2.11, "asymmetry": 0.79, "isotope": "14N", "quadrupole_coupling_size_MHz": 1.04, "highest_NQR_line_MHz": 0.986}, "N3": {"Vzz_1e21_V_per_m2": -2.23, "asymmetry": 0.65, "isotope": "14N", "quadrupole_coupling_size_MHz": 1.1, "highest_NQR_line_MHz": 1.01}}}, "ground_state": {"method": "r²SCAN", "program": "dft", "energy_above_hull_meV_per_atom": 2, "magnetic_order": "none"}, "notes_on_the_results": {"notes": ["By Löwdin's projections, Ga's p orbital along the axis of Vzz holds 0.53 electrons, and the two across it 0.53 each on average. These counts move charge from anions to cations, so they compare only between sites with like neighbours, and to about 0.03 electron. In our tests an imbalance of under 0.2 electron followed the gradient poorly.", "Where the asymmetry is near 1, Vzz's sign and axis say little."]}, "run_times": {"this_property": ["r²SCAN single point with electric field gradients (16 atoms, 200 k-points): 26 s on 4 vCPUs (AMD EPYC).", "r²SCAN single point (16 atoms, 200 k-points): 36 s on 4 vCPUs (AMD EPYC).", "Together these used 4.1 vCPU-minutes."]}}